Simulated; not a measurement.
{"formula": "CuFeS2", "space_group": "I-42d", "property": "relaxed structure and ground state", "method": {"name": "r²SCAN", "program": "ABINIT 10.8.3", "in_general": "The crystal is relaxed with density functional theory in ABINIT, a plane-wave PAW code, using r²SCAN, a meta-GGA functional, with spin. DFT starts from a learned potential's guess (PET-MAD or PET-OMat) where that lies near the starting structure, and from the starting structure too where the guess goes far. A few collinear magnetic orders are tried wherever a moment survives, and the relaxation keeps the starting symmetry unless such an order lowers it. All this is at 0 K, for perfectly ordered crystals, without zero-point energy, spin–orbit coupling, a Hubbard U or long-range dispersion forces. ABINIT's PAW files are the JTH set, which was made with PBE."}, "structure": {"cell": {"a": 5.265, "c": 10.409}, "sites": [["Cu", "4a", 0, 0, 0], ["Fe", "4b", 0, 0, 0.5], ["S", "8d", 0.2551, 0.25, 0.125]], "relaxed_in": "r²SCAN", "starting_structure": "a measured one from the Crystallography Open Database", "before_relaxation": {"space_group": "I-42d", "cell": {"a": 5.289, "c": 10.422}, "sites": [["Cu", "4a", 0, 0, 0], ["Fe", "4b", 0, 0, 0.5], ["S", "8d", 0.2574, 0.25, 0.125]]}}, "values": {"volume_Å3_per_atom": 18.03, "density_g_per_cm3": 4.22, "formation_energy_eV_per_atom": -0.543, "band_gap_eV": 0.48, "least_direct_gap_eV": 0.71, "magnetic_order": "antiferromagnetic", "net_spin_moment_μB_per_formula_unit": 0.0, "largest_atomic_spin_moment_μB": 3.37}, "measured": ["Measured at an unlisted temperature: a = 5.289 Å and c = 10.422 Å (Elliot, Acta Crystallographica B, 2010; COD 2104742). The relaxed volume is 1.0% smaller. In the measured cell, the relaxed fractional coordinates put every atom within 0.02 Å of its measured place."], "notes_on_the_results": {"notes": ["Relaxed CuFeS₂: space group I-42d, 8 atoms in the primitive cell, 18.03 Å³ per atom, 4.22 g/cm³", "Neighbours: Cu has 4 S at 2.29 Å [CuS₄ tetrahedron]. Fe has 4 S at 2.26 Å [FeS₄ tetrahedron]. S has 2 Fe at 2.26 Å and 2 Cu at 2.29 Å. The shortest Cu–Cu distance is 3.70 Å, Cu–Fe 3.70 Å and Fe–Fe 3.70 Å.", "Formation energy: −0.543 eV per atom, from fcc Cu (space group Fm-3m), ferromagnetic bcc Fe (space group Im-3m) and orthorhombic S₈ (space group Fddd).", "Magnetism: antiferromagnetic, with no net moment. Spins are opposed in all of the Fe–Fe pairs at 3.70 Å and in none at 5.26 Å. The spins form alternating (001) layers, 2.6 Å apart. The moments within atomic spheres, whose radii are about 0.4 of each atom's shortest bond and so grow with it, are Fe ±3.37 μB.", "This is the lowest state found from 11 collinear starts. On the structure relaxed from parallel spins, rougher runs with fewer k-points give the states these energies in meV per Fe, by the share of Fe–Fe pairs that are opposed: this order (all at 3.73 Å and none at 5.30 Å), −368; 3/4 at 3.73 Å and half at 5.30 Å, −302; half at 3.73 Å and none at 5.30 Å, −200; half at 3.73 Å and all at 5.30 Å, −198; parallel, 0. With each relaxed and with the full k-points, this state lies 390 meV per Fe below parallel spins. The list leaves out further states, from −125 up. In the list, the state at 0 is a metal.", "Band gap (r²SCAN): 0.48 eV, indirect, from the zone-boundary point k = (0.5, 0.5, 0) to the zone-boundary point k = (0, 0, 1). The least direct gap is 0.71 eV, at the zone-boundary point k = (0.5, 0.5, 0). Here k is in the reciprocal axes of the conventional cell."]}, "run_times": {"this_calculation": ["ABINIT, r²SCAN single point, 17 runs: from 91 s (8 atoms, 144 k-points, light settings) to 86 min (16 atoms, 108 k-points, spin-polarised, light settings) on 16 vCPUs, summing to 8.2 h.", "The learned potential PET-OMat, finite-difference Hessian to precondition DFT's relaxation, 4 runs: from 8 s to 9 s (both of those: 8 atoms) on 4 vCPUs (Intel Xeon), summing to 35 s.", "ABINIT, r²SCAN relaxation, 4 runs (spin-polarised): from 39 min (8 atoms, 128 k-points, 5 steps) to 68 min (16 atoms, 36 k-points, 5 steps) on 16 vCPUs (AMD EPYC), summing to 3.5 h.", "ABINIT, r²SCAN single point with band energies, 2 runs (8 atoms, 147 k-points, spin-polarised): 29 min (bands at 127 k-points) and 35 min (bands at 135 k-points) on 16 vCPUs (AMD EPYC).", "Together these used 204 vCPU-hours."]}}